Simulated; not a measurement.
{"formula": "Ba2YTiO6", "space_group": "Fm-3m", "property": "optical response and colour of a metal", "method": {"name": "r²SCAN", "program": "dft", "known_error": "In our tests on 21 metals, its reflectance near 633 nm missed the measured one by 4 percentage points in the median, but by 19 to 28 in copper, TiN and AuAl₂, and in an earlier test by 38 in VN."}, "notes": ["The spectrum is that of independent particles, without local fields or spin–orbit coupling. The free electrons' damping isn't calculated, but taken as 0.1 eV. The transitions between bands are smeared by 0.1 eV, and their lifetimes, which would smooth peaks and dips, are left out.", "A reflectance is a flat surface's at normal incidence, and the colour is that of its mirror reflection in daylight. They and ε are means over polarisations. The film is free-standing and has that mean ε, and the sunlight is AM1.5G. The sphere is far smaller than the wavelength, and a value for a range is a mean over photon energy.", "These are the figures of the magnetic order that is given, and can change much with that order. The plasma energy and colour can be far off if the moments are false.", "The lowest plasmon is taken as the first energy at which ε₁ rises through zero with an ε₂ under 2, or under 5 if that zero is sharp. The strongest peak of energy loss can lie far higher.", "The remaining notes are on the crystal's structure and ground state.", "r²SCAN can give a metal moments that are too large, or that the real one lacks, and can choose the wrong order."], "caution": "The crystal's structure or ground state is in some doubt; see the notes after the results.", "structure": {"cell": {"a": 8.39}, "sites": [["Ba", "8c", 0.25, 0.25, 0.25], ["Y", "4a", 0, 0, 0], ["Ti", "4b", 0.5, 0.5, 0.5], ["O", "24e", 0.2659, 0, 0]], "relaxed_in": "r²SCAN", "starting_structure": "a calculated one from the Alexandria database"}, "values": {"unscreened_plasma_energy_of_free_electrons_eV": 1.86, "lowest_plasmon_eV": 1.03, "interband_onset_eV": null, "width_of_clear_window_above_plasmon_eV": 3.06, "reflectance_percent": {"450 nm": 11, "550 nm": 10, "633 nm": 9, "650 nm": 9}, "permittivity_at_633_nm": {"ε1": 3.3, "ε2": 0.79}, "interband_ε2": {"0.5 eV": 2.7, "0.75 eV": 0.98, "1 eV": 0.32, "1.25 eV": 0.18, "1.5 eV": 0.22, "2 eV": 0.66, "3 eV": 0.09, "5 eV": 3.8}, "colour_CIELAB": {"L*": 37, "a*": 0, "b*": -5, "C*": 5}, "sunlight_absorbed_by_an_opaque_piece_percent": 83, "daylight_through_a_10_nm_film_percent": 94, "absorption_of_a_small_sphere_in_water_um2_per_um3": {"400 to 700 nm": 1.6, "700 to 1350 nm": 2.8}, "mean_interband_ε2_from_800_to_2500_nm": 0.65}, "ground_state": {"method": "r²SCAN", "program": "dft", "energy_above_hull_meV_per_atom": 74, "magnetic_order": "ferromagnetic"}, "notes_on_the_results": {"notes": ["With the transitions between bands, the lowest plasmon lies at 1.03 eV, where the mean ε₁ rises through zero and ε₂, with the free electrons' part, is 0.58.", "Up to 8 eV, the mean ε₂ of the transitions between bands has local peaks of 0.77 at 1.9 eV, 4.0 at 4.8 eV and 7.4 at 7.2 eV. It is already over 1 at 0.3 eV, the lowest energy that is looked at, so no onset is given. But it falls under 1 higher up. Counting only energies below 5 eV, it stays there longest from 0.75 eV, and that stretch ends at 4.10 eV. It stays under 1 from the plasmon up to 4.10 eV, which is a clear window of 3.06 eV.", "Between 0.5 and 5 eV, a small sphere of it in water absorbs with its most prominent peak at 0.78 eV, where its cross-section for each volume is 51 μm² per μm³ and ε is −3.3 + 1.6i. The sphere's plasmon needs ε₁ near −3.5 and a small ε₂.", "The remaining notes are on the crystal's structure and ground state.", "The crystal's carriers and moments are those of holes in its anions' p bands. A functional without exact exchange spreads such holes too far, and so can a hybrid on the same symmetric structure. A real crystal would probably trap them, on single anions or in bonds between two, and not be a magnetic metal."]}, "run_times": {"this_property": ["r²SCAN single point with independent-particle optics (10 atoms, 9×9×9 k-mesh, 106 bands, k·p interpolation between the k-points, spin-polarised): 66 s on 4 vCPUs (AMD EPYC)."]}}